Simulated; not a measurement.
{"formula": "NaSn2SbBr8", "space_group": "P2/m", "property": "Bader charges", "method": {"name": "r²SCAN+rVV10, with Bader's analysis of the density", "program": "our DFT code", "known_error": "In our tests on over 100 crystals, our DFT code's and VASP's mean charges of an element differed by 0.01 e in the median, and by about 0.3 e at most, in perchlorates, where our DFT code's match a calculation with all the electrons."}, "notes": ["A Bader charge is not an oxidation state: in a salt it's usually smaller, and in an alloy it also counts how the atoms share the space.", "Our own script averages the atoms' charges, and gives any maximum of the density on a bond between two like atoms of a non-metal or metalloid to those atoms.", "The values leave out spin–orbit coupling.", "The remaining notes are on the crystal's structure and ground state.", "The gap of a halide in r²SCAN+rVV10 is typically 25 to 35% too narrow, by our tests.", "With spin–orbit coupling a gap in r²SCAN+rVV10 is usually too narrow, so it needn't be nearer the real one than the gap without."], "values": {"mean_charges_e": {"Na": 0.88, "Sn": 1.21, "Sb": 1.43, "Br": -0.59}, "mean_basin_volumes_Å3": {"Na": 9.7, "Sn": 23.5, "Sb": 20.6, "Br": 39.5}}, "structure": {"cell": {"a": 6.662, "b": 8.427, "c": 7.078, "beta": 91.3}, "sites": [["Na", "1a", 0, 0, 0], ["Sn", "2l", 0.5, 0.2473, 0.5], ["Sb", "1b", 0, 0.5, 0], ["Br", "2m", 0.2583, 0, 0.6504], ["Br", "2n", 0.2246, 0.5, 0.6707], ["Br", "4o", 0.2478, 0.2572, 0.1478]], "relaxed_in": "r²SCAN+rVV10", "starting_structure": "a calculated one from the Alexandria database"}, "ground_state": {"method": "r²SCAN+rVV10", "program": "our DFT code", "energy_above_hull_meV_per_atom": 42, "magnetic_order": "none"}, "run_times": {"this_property": ["Our DFT code, r²SCAN+rVV10 single point with Bader charges (12 atoms, 96 k-points): 19 s on 16 vCPUs (Intel Xeon)."]}}